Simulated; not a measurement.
{"formula": "KCrF6", "space_group": "R-3", "property": "dielectric response", "method": {"name": "r²SCAN+U (U = 1 eV on Cr) finite displacements for the vibrations and the Born charges, by forces and Berry phases, and HSE06 perturbation theory for the electronic permittivity, at 0 K, in its magnetic order", "program": "dft", "known_error": "In our tests of this method on magnetic insulators in which HSE06 gave a value, most of them with a U, the electronic permittivity was typically 5% from the measured one (12 crystals, whose mean errors reached 10%), and the static one typically 7% (15, many measured at room temperature, whose mean errors reached 21%)."}, "notes": ["Perturbation theory here doesn't take r²SCAN with spin, so the electronic permittivity is HSE06's, on the same structure.", "The indices and the reflectance, at normal incidence, hold well below the gap and above the vibrations, and the polarisability is by Clausius and Mossotti's relation. A single permittivity is a mean over directions, and the single index and the reflectance follow from the mean electronic permittivity. The principal indices are listed lowest first, and the birefringence is their spread.", "Tensors have x along a and y in the plane of a and b, and a Born tensor is that of the atom at its site's listed position, with a row for each direction of the field.", "The listed frequencies are harmonic, at Γ and transverse, with each degenerate set given once, and a negative one is imaginary. Stability away from Γ wasn't calculated.", "The remaining notes are on the crystal's structure and ground state.", "In our tests on five chlorides and bromides, the gap in r²SCAN with a U was up to 1.5 eV too narrow. We have tested no fluoride, whose gap may be several eV too narrow.", "r²SCAN+U can choose the wrong magnetic order, or give one to a crystal that really has none."], "caution": "Some of these results are doubtful; see the notes after them.", "values": {"static_permittivity": null, "electronic_permittivity": 2.41, "ionic_permittivity": null, "refractive_index": 1.55, "principal_refractive_indices": [1.548, 1.548, 1.565], "birefringence": 0.017, "reflectance_below_the_gap": 0.047, "electronic_polarisability_Å3_per_formula_unit": 8.42, "static_permittivity_tensor": null, "electronic_permittivity_tensor": [[2.4, 0, 0], [0, 2.4, 0], [0, 0, 2.45]], "born_charges_e": [{"site": "K", "mean": 1.34, "tensor": [[1.31, -0.05, 0], [0.05, 1.31, 0], [0, 0, 1.39]]}, {"site": "Cr", "mean": 4.37, "tensor": [[4.28, 0.08, 0], [-0.08, 4.28, 0], [0, 0, 4.56]]}, {"site": "F", "mean": -0.95, "tensor": [[-0.56, 0.15, 0.16], [0.16, -1.3, -0.65], [0.13, -0.63, -0.99]]}], "infrared_active_frequencies_cm-1": [102, 114, 185, 204, 316, 346, 655, 661], "permittivity_that_each_adds": null, "other_optical_frequencies_cm-1": [-111, 55, 143, 328, 368, 658], "highest_polar_longitudinal_frequency_cm-1": 757}, "structure": {"cell": {"a": 7.3, "c": 7.15}, "sites": [["K", "3a", 0, 0, 0], ["Cr", "3b", 0, 0, 0.5], ["F", "18f", 0.0704, 0.2232, 0.6431]], "relaxed_in": "r²SCAN+U (U = 1 eV on Cr)", "starting_structure": "a calculated one from the Materials Project"}, "ground_state": {"method": "r²SCAN+U", "program": "dft", "energy_above_hull_meV_per_atom": 0, "magnetic_order": "ferromagnetic", "kind_of_order_is_decided_in_this_method": false}, "notes_on_the_results": {"notes": ["The static permittivity is too unsure to count as a result. A vibration at Γ is imaginary, at 111i cm⁻¹, so in r²SCAN+U the crystal would distort, unless zero-point motion or heat holds it. The ions' response holds only at a minimum. As calculated, the static permittivity would be 6.31 in the plane of a and b and 6.59 along c, with a mean of 6.40.", "The lowest optical vibration's kinetic energy is 100% F, and the highest one's 59% F and 41% Cr.", "Where the gap without exact exchange is narrow or closed, as it is here, HSE06's electronic permittivity can be far off.", "The structure's symmetry forbids piezoelectricity.", "For comparison, the crystal was relaxed again and calculated wholly in PBEsol, with a U of 2.8 eV on Cr. Its volume there is 5.2% larger. Its gap on the k-mesh is then 0.80 eV. That gives a mean electronic permittivity of 2.59 and a static one of 8.04, with the lowest vibration at 15 cm⁻¹. That relaxation, and any run in PBEsol with phonons or Berry phases, count in this record's times, but not in its values.", "The remaining notes are on the crystal's structure and ground state.", "The magnetic order is undecided, since the lowest states are too close to rank with confidence."]}, "run_times": {"this_property": ["r²SCAN+U finite-difference Γ-point phonons with their ground state (8 atoms, 250 k-points, spin-polarised): 3.9 min on 16 vCPUs (AMD EPYC).", "r²SCAN+U single point with Berry-phase polarisation, 9 runs (8 atoms, 8×8×8 k-mesh, spin-polarised): 9 to 40 s each on 16 vCPUs (AMD EPYC), summing to 4.7 min.", "HSE06 single point (8 atoms, 81 k-points, spin-polarised): 57 s on 16 vCPUs (AMD EPYC).", "HSE06 DFPT permittivity and Born charges with their ground state (8 atoms, 81 k-points, further k-points of its own for the field's response, spin-polarised): 4.2 min on 16 vCPUs (Intel Xeon).", "PBEsol+U single point, 5 runs (8 atoms, spin-polarised): from 5 s (100 k-points) to 13 s (432 k-points) on 4 vCPUs (AMD EPYC), summing to 39 s.", "PBEsol+U search for the lowest filling of the orbitals, 2 runs (8 atoms, 3×3×3 k-mesh, spin-polarised, light settings): 3 to 23 s each on 4 vCPUs (AMD EPYC).", "PBEsol+U relaxation, 2 runs (8 atoms, 160 k-points, spin-polarised): 8 s (2 steps) and 18 s (8 steps) on 4 vCPUs (AMD EPYC).", "PBEsol+U relaxation (8 atoms, 320 k-points, spin-polarised, 2 steps): 7 s on 16 vCPUs (AMD EPYC).", "PBEsol+U single point with band energies (8 atoms, 320 k-points, bands at 201 k-points, spin-polarised): 11 s on 16 vCPUs (AMD EPYC).", "PBEsol+U single point with band energies (8 atoms, 320 k-points, bands at 47 k-points, spin-polarised): 18 s on 4 vCPUs (AMD EPYC).", "PBEsol+U DFPT Γ-point phonons, permittivity and Born charges with their ground state (8 atoms, 250 k-points, further k-points of its own for the field's response, spin-polarised): 47 s on 16 vCPUs (AMD EPYC).", "Together these used 4.1 vCPU-hours."]}}